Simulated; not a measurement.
{"formula": "BaRuO3", "space_group": "R-3m", "property": "surface energy and band edges", "of": {"face": "(0 0 0 1)", "terminations": ["3 O, with Ba at 0.16 Å beneath it as cut", "Ru, with BaO3 at 1.09 Å beneath it as cut"]}, "method": {"name": "r²SCAN on a slab, with HSE06 for the band edges that are marked so", "program": "dft", "known_error": "We haven't tested such a face's values against measurement."}, "notes": ["The slab was started in the crystal's magnetic order, and no other was tried at the face.", "The moments are sizes, for each element's outermost atoms, however deep those lie. Each is within a sphere whose radius is about 0.4 of its atom's shortest bond, so a change in that bond at the face changes the value by that alone.", "The cut breaks 20.9 Ba–O (2.92 to 2.98 Å), 10.5 Ru–O (1.98 Å) and 3.5 Ru–Ru (2.52 Å) bonds per nm², for the two new faces together.", "The slab's two sides differ, so its energy and stress are their means, and any pair of numbers is in the order of the terminations.", "The slab's atoms weren't shaken in DFT, so any distortion that orders the orbitals at the face may have been missed. In our tests with a U on six faces whose ions have a choice of orbitals, shaking lowered two surface energies, by 12 and 23%.", "The slab is bare and stoichiometric. A learned potential (PET-OMat) chose its cut and starting positions, from which r²SCAN relaxed it, with its middle held. A reconstruction may have been missed.", "The remaining notes are on the crystal's structure and ground state.", "A real form can lie above another if it is made at high pressure or temperature. DFT can also misrank two forms, as r²SCAN puts rutile above anatase, and hcp Co above bcc.", "r²SCAN can choose the wrong magnetic order, or give one to a crystal that really has none."], "caution": "The crystal's structure or ground state is in some doubt; see the notes after the results.", "structure": {"cell": {"a": 5.755, "c": 21.702}, "sites": [["Ba", "3a", 0, 0, 0], ["Ba", "6c", 0, 0, 0.2191], ["Ru", "3b", 0, 0, 0.5], ["Ru", "6c", 0, 0, 0.3837], ["O", "9e", 0.5, 0, 0], ["O", "18h", 0.1554, 0.8446, 0.5598]], "relaxed_in": "r²SCAN", "starting_structure": "a calculated one from the Materials Project", "slab": {"atoms": 45, "thickness_A": 21.7, "surface_cell": {"a": 5.75, "b": 5.75, "gamma": 120.0}}}, "values": {"mean_surface_energy_J_per_m2": 1.13, "ionisation_energy_eV": null, "electron_affinity_eV": null, "mean_tensile_surface_stress_averaged_over_directions_N_per_m": -1.6, "outer_atoms_move_out_from_slab_middle_A": [{"O": -0.25}, {"Ru": -0.6}], "moment_within_spheres_of_topmost_atoms_μB": [{"Ru": 1.2}, {"Ru": 0.76}], "their_moment_within_spheres_in_the_crystal_μB": [{"Ru": 0.0}, {"Ru": 0.98}]}, "ground_state": {"method": "r²SCAN", "program": "dft", "energy_above_hull_meV_per_atom": 6, "magnetic_order": "antiferromagnetic"}, "notes_on_the_results": {"notes": ["Once relaxed, the slab seems to have an electric field inside, which tilts its levels from one face to the other. So its levels are unreliable, and aren't given as values.", "The remaining notes are on the crystal's structure and ground state.", "The crystal lies 6 meV per atom above another structure of this formula, one from the Materials Project in space group P6_3/mmc.", "Without a U, the gap in r²SCAN of a compound with moments on an open d shell can be several times too narrow.", "The ground state leaves out spin–orbit coupling, which is strong on Ru, and can change or remove the moments, and with them the order and any gap."]}, "run_times": {"this_property": ["The learned potential PET-OMat, first guess at the structure, which DFT may not use (15 atoms): 7 s on 4 vCPUs (AMD EPYC).", "The learned potential PET-OMat, screening and relaxations of candidate slabs, 4 runs: from 2.1 min (at most 96 atoms, 1 face) to 6.8 min (at most 96 atoms, 12 faces) on 16 vCPUs (AMD EPYC), summing to 17 min.", "r²SCAN single point, 21 runs (spin-polarised): from 52 s (30 atoms, 25 k-points, cell with vacuum) to 1.9 h (75 atoms, 60 k-points, cell with vacuum) on 16 vCPUs (AMD EPYC), summing to 3.7 h.", "r²SCAN single point, 4 runs (spin-polarised): from 25 s (15 atoms, 5×5×5 k-mesh) to 2.9 min (15 atoms, 175 k-points) on 4 vCPUs (AMD EPYC), summing to 5.8 min.", "r²SCAN single point (150 atoms, 10 k-points, spin-polarised, cell with vacuum): 27 min on 32 vCPUs (AMD EPYC).", "r²SCAN relaxation in a fixed cell, 8 runs (spin-polarised, cell with vacuum): from 3.5 min (45 atoms, 16 k-points, 6 steps) to 53 min (75 atoms, 12 k-points, 8 steps) on 16 vCPUs, summing to 2.9 h.", "r²SCAN relaxation in a fixed cell, 2 runs (8 k-points, spin-polarised, cell with vacuum): 2.7 h (150 atoms, 9 steps) and 2.9 h (90 atoms, 8 steps) on 32 vCPUs (AMD EPYC).", "r²SCAN single point with band energies, 4 runs (spin-polarised, cell with vacuum): from 2.9 min (45 atoms, 25 k-points, bands at 12 k-points) to 26 min (75 atoms, 25 k-points, bands at 26 k-points) on 16 vCPUs (AMD EPYC), summing to 64 min.", "r²SCAN single point with band energies, 2 runs (15 atoms, bands at 1 k-point, spin-polarised): 30 s (49 k-points) and 51 s (108 k-points) on 4 vCPUs (AMD EPYC).", "r²SCAN single point with band energies (150 atoms, 10 k-points, bands at 18 k-points, spin-polarised, cell with vacuum): 52 min on 32 vCPUs (AMD EPYC).", "HSE06 single point with band energies (15 atoms, 49 k-points, bands at 2 k-points, spin-polarised): 4.8 min on 16 vCPUs (Intel Xeon).", "HSE06 single point, 3 runs (spin-polarised, cell with vacuum): from 22 min (30 atoms, 9 k-points) to 2.8 h (45 atoms, 9 k-points) on 16 vCPUs (AMD EPYC), summing to 4.0 h.", "r²SCAN relaxation in a fixed cell, with its SCF unconverged (90 atoms, 8 k-points, spin-polarised, cell with vacuum): 27 min on 16 vCPUs (AMD EPYC).", "HSE06 single point, with its SCF unconverged (90 atoms, 6 k-points, spin-polarised, cell with vacuum): 19 min on 32 vCPUs (AMD EPYC).", "HSE06 single point, with its SCF unconverged, 2 runs (45 atoms, 6 k-points, spin-polarised, cell with vacuum): 4.3 to 14 min each on 16 vCPUs (AMD EPYC).", "HSE06 single point, unfinished (90 atoms, 6 k-points, spin-polarised, cell with vacuum): 10 h on 32 vCPUs (AMD EPYC).", "Together these used 755 vCPU-hours.", "These runs were for 5 cuts of its faces together."]}}